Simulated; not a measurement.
{"formula": "TaCoB", "space_group": "Pmmn", "property": "Bader charges", "method": {"name": "r²SCAN, with Bader's analysis of the density", "program": "our DFT code", "known_error": "In our tests on over 100 crystals, our DFT code's and VASP's mean charges of an element differed by 0.01 e in the median, and by about 0.3 e at most, in perchlorates, where our DFT code's match a calculation with all the electrons."}, "notes": ["Sites are numbered by element in the order of the structure's list, and are given only where an element's atoms differ by 0.05 e or more.", "A Bader charge is not an oxidation state: in a salt it's usually smaller, and in an alloy it also counts how the atoms share the space.", "Our own script averages the atoms' charges, and gives any maximum of the density on a bond between two like atoms of a non-metal or metalloid to those atoms.", "Electrons between the atoms, as in an electride, count as an atom's unless the density has a maximum there.", "The values leave out spin–orbit coupling.", "The remaining notes are on the crystal's structure and ground state.", "A real form can lie above another if it is made at high pressure or temperature. DFT can also misrank two forms, as r²SCAN puts rutile above anatase, and hcp Co above bcc.", "r²SCAN puts the magnetic metals Cr, Fe and Co too low in energy beside many of their compounds, so one that has been made can seem unstable, most of all where that element is among its competing phases.", "r²SCAN can give a metal moments that are too large, or that the real one lacks, and can choose the wrong order."], "structure": {"origin_choice": 2, "cell": {"a": 3.216, "b": 17.082, "c": 5.922}, "sites": [["Ta", "2a", 0.25, 0.25, 0.1446], ["Ta", "4e", 0.25, 0.0708, 0.032], ["Ta", "4e", 0.25, 0.1259, 0.5272], ["Co", "2b", 0.25, 0.75, 0.5107], ["Co", "4e", 0.25, 0.524, 0.6448], ["Co", "4e", 0.25, 0.6771, 0.1441], ["B", "2a", 0.25, 0.25, 0.7329], ["B", "4e", 0.25, 0.5481, 0.2647], ["B", "4e", 0.25, 0.6485, 0.7654]], "relaxed_in": "r²SCAN", "starting_structure": "a calculated one from the Materials Project"}, "values": {"mean_charges_e": {"Ta": 1.47, "Co": -0.3, "B": -1.17}, "charges_of_unlike_sites_e": {"Ta1": 1.49, "Ta2": 1.41, "Ta3": 1.5, "Co1": -0.29, "Co2": -0.33, "Co3": -0.28, "B1": -0.82, "B2": -1.14, "B3": -1.37}, "mean_basin_volumes_Å3": {"Ta": 12.0, "Co": 10.7, "B": 9.8}}, "ground_state": {"method": "r²SCAN", "program": "our DFT code", "energy_above_hull_meV_per_atom": 9, "magnetic_order": "antiferromagnetic"}, "notes_on_the_results": {"notes": ["The remaining notes are on the crystal's structure and ground state.", "The crystal lies 9 meV per atom above another structure of this formula, one built by analogy with a form of TaFeB, in space group P-62m."]}, "run_times": {"this_property": ["Our DFT code, r²SCAN single point with Bader charges (60 atoms, 144 k-points, spin-polarised): 7.7 min on 16 vCPUs (AMD EPYC)."]}}